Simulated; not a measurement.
{"formula": "Pb6O4(BO3)(NO3)", "space_group": "Pmmn", "property": "surface energy and band edges", "of": {"face": "(0 1 1)", "terminations": ["3 Pb, with 4 O at 0.26 Å beneath it as cut", "3 Pb, with 4 O at 0.26 Å beneath it as cut"]}, "method": {"name": "r²SCAN+rVV10 on a slab", "program": "dft"}, "notes": ["The slab's two sides end in the same planes, but their atoms may lie differently, so its energy and stress are their means, and any pair of numbers has one for each.", "The slab is bare and stoichiometric. A learned potential (PET-OMat) chose its cut and starting positions, from which r²SCAN+rVV10 relaxed it, with its middle held.", "The values leave out spin–orbit coupling.", "The remaining notes are on the crystal's structure and ground state.", "The gap in r²SCAN+rVV10 is typically 20 to 30% too narrow, by our tests."], "caution": "Some of these results are doubtful; see the notes after them.", "values": {"mean_surface_energy_J_per_m2": null, "ionisation_energy_eV": null, "electron_affinity_eV": null}, "structure": {"origin_choice": 2, "cell": {"a": 5.714, "b": 9.388, "c": 11.271}, "sites": [["Pb", "2a", 0.25, 0.25, 0.1324], ["Pb", "2b", 0.25, 0.75, 0.6445], ["Pb", "4e", 0.25, 0.0096, 0.38], ["Pb", "4e", 0.25, 0.0573, 0.8223], ["B", "2a", 0.25, 0.25, 0.5731], ["N", "2b", 0.25, 0.75, 0.0923], ["O", "2a", 0.25, 0.25, 0.4486], ["O", "2b", 0.25, 0.75, 0.205], ["O", "4e", 0.25, 0.1199, 0.6281], ["O", "4e", 0.25, 0.634, 0.0378], ["O", "8g", 0.0024, 0.1023, 0.2449]], "relaxed_in": "r²SCAN+rVV10", "starting_structure": "a measured one from the Crystallography Open Database", "slab": {"atoms": 108, "thickness_A": 21.6, "surface_cell": {"a": 5.71, "b": 14.67, "gamma": 90.0}}}, "ground_state": {"method": "r²SCAN+rVV10", "program": "dft", "energy_above_hull_meV_per_atom": 0, "magnetic_order": "none"}, "notes_on_the_results": {"notes": ["More than 3.5 Å below the face, neighbouring atoms move 0.5 Å against each other as the slab relaxes, so it may no longer be a piece of this crystal. So its figures are unreliable, and none is given as a value.", "The cut breaks 11.9 Pb–O (2.35 to 2.39 Å) bonds per nm², besides 2.4 Pb–O (2.98 Å) contacts, for the two new faces together."], "on_the_method": {"known_error": "None applies, since it gives no value."}}, "run_times": {"this_property": ["The learned potential PET-OMat, first guess at the structure, which DFT may not use (36 atoms): 13 s on 4 vCPUs (AMD EPYC).", "The learned potential PET-OMat, screening and relaxations of candidate slabs, 3 runs (at most 128 atoms): from 2.9 min (1 face) to 21 min (12 faces) on 16 vCPUs (AMD EPYC), summing to 32 min.", "r²SCAN+rVV10 relaxation in a fixed cell, 8 runs (6 k-points, cell with vacuum): from 18 s (36 atoms, 6 steps) to 5.8 min (108 atoms, 13 steps) on 16 vCPUs, summing to 15 min.", "r²SCAN+rVV10 single point, 13 runs: from 13 s (36 atoms, 24 k-points) to 94 s (108 atoms, 8 k-points, cell with vacuum) on 16 vCPUs, summing to 8.2 min.", "r²SCAN+rVV10 single point (36 atoms, 6 k-points, cell with vacuum): 23 s on 4 vCPUs (AMD EPYC).", "r²SCAN+rVV10 single point with band energies, 4 runs (cell with vacuum): from 68 s (72 atoms, 12 k-points, bands at 18 k-points) to 6.3 min (108 atoms, 8 k-points, bands at 22 k-points) on 16 vCPUs, summing to 11 min.", "r²SCAN+rVV10 single point with band energies, 2 runs (36 atoms, bands at 1 k-point): 17 s (16 k-points) and 21 s (18 k-points) on 4 vCPUs.", "HSE06 single point with band energies (36 atoms, 16 k-points, bands at 1 k-point): 19 s on 32 vCPUs (AMD EPYC).", "HSE06 single point, 3 runs (cell with vacuum): from 69 s (36 atoms, 6 k-points) to 4.0 min (72 atoms, 3 k-points) on 16 vCPUs, summing to 7.1 min.", "Together these used 20 vCPU-hours.", "These runs were for 4 cuts of its faces together."]}}